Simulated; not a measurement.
{"material": "amorphous GeMgO₃ on 4H-SiC", "family": "amorphous insulators on GaN and silicon carbide", "design": {"channel": "4H-SiC", "host": "Ge", "guest": "Mg", "share": 0.5, "nitrogen": 0}, "what": "one periodic stack of partly crystallised GeMgO₃ and 4H-SiC(0001), with two interfaces", "formula": "Mg22C120Ge22H24O78Si120", "method": "Quenched from the melt with the learned potential PET-MAD, and partly relaxed in r²SCAN with the channel's inner planes held. The barriers use this stack's line-up, HSE06 edges for the channel, and dielectric-dependent PBE0 edges for the vibrating glass. The channel is two mirrored halves, whose backs are capped with hydrogen and face each other across a gap.", "check_against_measurements": {"summary": "Barriers for holes were compared with 18 photoemission values from three groups, mostly of simple oxides on GaN. A change of insulator within one group's values was 0.63 eV off, against 1.03 eV for predicting no change, but among the metal oxides alone it was hardly better than predicting no change. Barriers for electrons failed the same check (1.6 eV off, no better than no change), and oxynitrides, the interface's own dipole and the other properties are unchecked.", "properties": {"barrier for holes": {"bar": "missed, with an error in a change of 0.63 eV, where 0.5 was allowed and predicting no change gives 1.03", "least_change_taken_as_resolved": "0.65 eV"}}, "failed": {"barrier for electrons": "an error in a change of 1.63 eV, against a bar of 0.50 and 1.60 for predicting no change"}}, "known_limit": "Against 12 measured cases on GaN and SiC, ten of this method's conduction edges were within about 0.8 eV, as often high as low. MgO's was about 3 eV too low, and that of an oxide of Al and Ti 1.5 eV too high. So a change in the barrier for electrons between insulators was no better than predicting none.", "caveats": ["By our own rule, a cell is partly crystallised if its cations' strongest Bragg peak is over half a perfect crystal's. Glassy ones have 0.15 to 0.4 of it, and some lie between.", "The hybrid's gaps of these glasses can miss those of real films by about 2 eV either way. Silica's is 9.9 eV against a measured 8.9 (Afanas'ev and Stesmans, 2000), and MgO's barriers on GaN are 2.3 eV for holes and 0.1 for electrons, against a measured 1.2 and 2.8 (Supardan and colleagues, 2019)."], "quench_ps": 13.8, "partly_crystallised": true, "strongest_bragg_peak_of_the_cations": 0.533, "barriers_ev": {"electrons": 0.817, "holes": 1.978}, "r2scan_gap_at_one_k_point_ev": 0.012, "largest_force_left_ev_angstrom": 0.108, "structure_from_learned_potential": {"lattice_angstrom": [[9.228, 5.328, 0.0], [-9.228, 5.328, 0.0], [0.0, 0.0, 45.105]], "sites_fractional": [["Si", 0.9986, 0.5018, 0.6075], ["Si", 0.162, 0.8345, 0.6093], ["Si", 0.0019, 0.0052, 0.6091], ["Si", 0.1623, 0.3316, 0.6079], ["Si", 0.3324, 0.6726, 0.6094], ["Si", 0.3324, 0.1711, 0.6068], ["Si", 0.498, 0.5015, 0.6057], ["Si", 0.6637, 0.8317, 0.6073], ["Si", 0.5009, 0.0016, 0.6091], ["Si", 0.6622, 0.3336, 0.6073], ["Si", 0.8301, 0.6692, 0.6068], ["Si", 0.8299, 0.1712, 0.6095], ["C", 0.1655, 0.6694, 0.594], ["C", 0.3319, 0.0016, 0.5951], ["C", 0.1651, 0.1681, 0.5932], ["C", 0.3298, 0.5018, 0.5948], ["C", 0.4993, 0.8348, 0.5937], ["C", 0.4983, 0.3351, 0.5927], ["C", 0.6647, 0.6675, 0.5925], ["C", 0.8324, 0.0024, 0.5956], ["C", 0.6645, 0.1688, 0.5936], ["C", 0.8308, 0.5015, 0.5939], ["C", 0.9973, 0.8365, 0.5942], ["C", 0.9983, 0.3346, 0.5937], ["Si", 0.1668, 0.6673, 0.5523], ["Si", 0.3331, 0.9999, 0.5526], ["Si", 0.166, 0.1666, 0.5517], ["Si", 0.3321, 0.5005, 0.5523], ["Si", 0.4997, 0.8336, 0.5521], ["Si", 0.4997, 0.3333, 0.5513], ["Si", 0.6665, 0.667, 0.5512], ["Si", 0.8333, 0.0007, 0.5527], ["Si", 0.6664, 0.1668, 0.5521], ["Si", 0.833, 0.5001, 0.5519], ["Si", 0.9997, 0.8341, 0.5522], ["Si", 0.9996, 0.3334, 0.5521], ["C", 0.1667, 0.5, 0.5379], ["C", 0.3333, 0.8333, 0.5379], ["C", 0.1667, 1.0, 0.5379], ["C", 0.3333, 0.3333, 0.5379], ["C", 0.5, 0.6667, 0.5379], ["C", 0.5, 0.1667, 0.5379], ["C", 0.6667, 0.5, 0.5379], ["C", 0.8333, 0.8333, 0.5379], ["C", 0.6667, 1.0, 0.5379], ["C", 0.8333, 0.3333, 0.5379], ["C", 0.0, 0.6667, 0.5379], ["C", 0.0, 0.1667, 0.5379], ["Si", 0.1667, 0.5, 0.4959], ["Si", 0.3333, 0.8333, 0.4959], ["Si", 0.1667, 1.0, 0.4959], ["Si", 0.3333, 0.3333, 0.4959], ["Si", 0.5, 0.6667, 0.4959], ["Si", 0.5, 0.1667, 0.4959], ["Si", 0.6667, 0.5, 0.4959], ["Si", 0.8333, 0.8333, 0.4959], ["Si", 0.6667, 1.0, 0.4959], ["Si", 0.8333, 0.3333, 0.4959], ["Si", 0.0, 0.6667, 0.4959], ["Si", 0.0, 0.1667, 0.4959], ["C", 0.1667, 0.6667, 0.4819], ["C", 0.3333, 0.0, 0.4819], ["C", 0.1667, 0.1667, 0.4819], ["C", 0.3333, 0.5, 0.4819], ["C", 0.5, 0.8333, 0.4819], ["C", 0.5, 0.3333, 0.4819], ["C", 0.6667, 0.6667, 0.4819], ["C", 0.8333, 0.0, 0.4819], ["C", 0.6667, 0.1667, 0.4819], ["C", 0.8333, 0.5, 0.4819], ["C", 0.0, 0.8333, 0.4819], ["C", 0.0, 0.3333, 0.4819], ["Si", 0.1667, 0.6667, 0.4401], ["Si", 0.3333, 0.0, 0.4401], ["Si", 0.1667, 0.1667, 0.4401], ["Si", 0.3333, 0.5, 0.4401], ["Si", 0.5, 0.8333, 0.4401], ["Si", 0.5, 0.3333, 0.4401], ["Si", 0.6667, 0.6667, 0.4401], ["Si", 0.8333, 0.0, 0.4401], ["Si", 0.6667, 0.1667, 0.4401], ["Si", 0.8333, 0.5, 0.4401], ["Si", 0.0, 0.8333, 0.4401], ["Si", 0.0, 0.3333, 0.4401], ["C", 1.0, 0.5, 0.4263], ["C", 0.1667, 0.8333, 0.4263], ["C", 0.0, 0.0, 0.4263], ["C", 0.1667, 0.3333, 0.4263], ["C", 0.3333, 0.6667, 0.4263], ["C", 0.3333, 0.1667, 0.4263], ["C", 0.5, 0.5, 0.4263], ["C", 0.6667, 0.8333, 0.4263], ["C", 0.5, 1.0, 0.4263], ["C", 0.6667, 0.3333, 0.4263], ["C", 0.8333, 0.6667, 0.4263], ["C", 0.8333, 0.1667, 0.4263], ["Si", 1.0, 0.5, 0.3843], ["Si", 0.1667, 0.8333, 0.3843], ["Si", 0.0, 0.0, 0.3843], ["Si", 0.1667, 0.3333, 0.3843], ["Si", 0.3333, 0.6667, 0.3843], ["Si", 0.3333, 0.1667, 0.3843], ["Si", 0.5, 0.5, 0.3843], ["Si", 0.6667, 0.8333, 0.3843], ["Si", 0.5, 1.0, 0.3843], ["Si", 0.6667, 0.3333, 0.3843], ["Si", 0.8333, 0.6667, 0.3843], ["Si", 0.8333, 0.1667, 0.3843], ["C", 0.1667, 0.6667, 0.3703], ["C", 0.3333, 0.0, 0.3703], ["C", 0.1667, 0.1667, 0.3703], ["C", 0.3333, 0.5, 0.3703], ["C", 0.5, 0.8333, 0.3703], ["C", 0.5, 0.3333, 0.3703], ["C", 0.6667, 0.6667, 0.3703], ["C", 0.8333, 0.0, 0.3703], ["C", 0.6667, 0.1667, 0.3703], ["C", 0.8333, 0.5, 0.3703], ["C", 0.0, 0.8333, 0.3703], ["C", 0.0, 0.3333, 0.3703], ["H", 0.1667, 0.6667, 0.3466], ["H", 0.3333, 0.0, 0.3466], ["H", 0.1667, 0.1667, 0.3466], ["H", 0.3333, 0.5, 0.3466], ["H", 0.5, 0.8333, 0.3466], ["H", 0.5, 0.3333, 0.3466], ["H", 0.6667, 0.6667, 0.3466], ["H", 0.8333, 0.0, 0.3466], ["H", 0.6667, 0.1667, 0.3466], ["H", 0.8333, 0.5, 0.3466], ["H", 0.0, 0.8333, 0.3466], ["H", 0.0, 0.3333, 0.3466], ["Si", 0.0055, 0.5034, 0.9989], ["Si", 0.1704, 0.8388, 0.0007], ["Si", 0.0044, 0.0043, 0.9986], ["Si", 0.1685, 0.3342, 0.0018], ["Si", 0.3401, 0.6706, 0.9998], ["Si", 0.3314, 0.1698, 0.9998], ["Si", 0.5005, 0.5017, 0.0003], ["Si", 0.667, 0.833, 0.9988], ["Si", 0.5065, 0.0065, 0.9998], ["Si", 0.6673, 0.3333, 0.9994], ["Si", 0.8376, 0.6705, 0.9988], ["Si", 0.8327, 0.173, 0.9994], ["C", 0.1712, 0.6701, 0.0137], ["C", 0.338, 0.0055, 0.0139], ["C", 0.1666, 0.1673, 0.0151], ["C", 0.3347, 0.502, 0.0148], ["C", 0.5043, 0.838, 0.014], ["C", 0.5005, 0.3351, 0.0135], ["C", 0.6691, 0.6685, 0.0138], ["C", 0.8346, 0.0028, 0.0118], ["C", 0.6689, 0.1699, 0.0151], ["C", 0.836, 0.502, 0.013], ["C", 0.002, 0.8378, 0.0141], ["C", 0.0013, 0.3358, 0.0141], ["Si", 0.1674, 0.667, 0.0554], ["Si", 0.3343, 0.0012, 0.0556], ["Si", 0.1664, 0.1661, 0.0561], ["Si", 0.3336, 0.5005, 0.056], ["Si", 0.5009, 0.8342, 0.0555], ["Si", 0.5001, 0.3336, 0.0554], ["Si", 0.6673, 0.667, 0.0554], ["Si", 0.8334, 0.0003, 0.0548], ["Si", 0.6671, 0.1672, 0.056], ["Si", 0.8338, 0.5004, 0.055], ["Si", 0.0, 0.8342, 0.0555], ["Si", 0.9998, 0.3338, 0.0557], ["C", 0.1667, 0.5, 0.0697], ["C", 0.3333, 0.8333, 0.0697], ["C", 0.1667, 1.0, 0.0697], ["C", 0.3333, 0.3333, 0.0697], ["C", 0.5, 0.6667, 0.0697], ["C", 0.5, 0.1667, 0.0697], ["C", 0.6667, 0.5, 0.0697], ["C", 0.8333, 0.8333, 0.0697], ["C", 0.6667, 1.0, 0.0697], ["C", 0.8333, 0.3333, 0.0697], ["C", 0.0, 0.6667, 0.0697], ["C", 0.0, 0.1667, 0.0697], ["Si", 0.1667, 0.5, 0.1116], ["Si", 0.3333, 0.8333, 0.1116], ["Si", 0.1667, 1.0, 0.1116], ["Si", 0.3333, 0.3333, 0.1116], ["Si", 0.5, 0.6667, 0.1116], ["Si", 0.5, 0.1667, 0.1116], ["Si", 0.6667, 0.5, 0.1116], ["Si", 0.8333, 0.8333, 0.1116], ["Si", 0.6667, 1.0, 0.1116], ["Si", 0.8333, 0.3333, 0.1116], ["Si", 0.0, 0.6667, 0.1116], ["Si", 0.0, 0.1667, 0.1116], ["C", 0.1667, 0.6667, 0.1256], ["C", 0.3333, 0.0, 0.1256], ["C", 0.1667, 0.1667, 0.1256], ["C", 0.3333, 0.5, 0.1256], ["C", 0.5, 0.8333, 0.1256], ["C", 0.5, 0.3333, 0.1256], ["C", 0.6667, 0.6667, 0.1256], ["C", 0.8333, 0.0, 0.1256], ["C", 0.6667, 0.1667, 0.1256], ["C", 0.8333, 0.5, 0.1256], ["C", 0.0, 0.8333, 0.1256], ["C", 0.0, 0.3333, 0.1256], ["Si", 0.1667, 0.6667, 0.1675], ["Si", 0.3333, 0.0, 0.1675], ["Si", 0.1667, 0.1667, 0.1675], ["Si", 0.3333, 0.5, 0.1675], ["Si", 0.5, 0.8333, 0.1675], ["Si", 0.5, 0.3333, 0.1675], ["Si", 0.6667, 0.6667, 0.1675], ["Si", 0.8333, 0.0, 0.1675], ["Si", 0.6667, 0.1667, 0.1675], ["Si", 0.8333, 0.5, 0.1675], ["Si", 0.0, 0.8333, 0.1675], ["Si", 0.0, 0.3333, 0.1675], ["C", 1.0, 0.5, 0.1813], ["C", 0.1667, 0.8333, 0.1813], ["C", 0.0, 0.0, 0.1813], ["C", 0.1667, 0.3333, 0.1813], ["C", 0.3333, 0.6667, 0.1813], ["C", 0.3333, 0.1667, 0.1813], ["C", 0.5, 0.5, 0.1813], ["C", 0.6667, 0.8333, 0.1813], ["C", 0.5, 1.0, 0.1813], ["C", 0.6667, 0.3333, 0.1813], ["C", 0.8333, 0.6667, 0.1813], ["C", 0.8333, 0.1667, 0.1813], ["Si", 1.0, 0.5, 0.2233], ["Si", 0.1667, 0.8333, 0.2233], ["Si", 0.0, 0.0, 0.2233], ["Si", 0.1667, 0.3333, 0.2233], ["Si", 0.3333, 0.6667, 0.2233], ["Si", 0.3333, 0.1667, 0.2233], ["Si", 0.5, 0.5, 0.2233], ["Si", 0.6667, 0.8333, 0.2233], ["Si", 0.5, 1.0, 0.2233], ["Si", 0.6667, 0.3333, 0.2233], ["Si", 0.8333, 0.6667, 0.2233], ["Si", 0.8333, 0.1667, 0.2233], ["C", 0.1667, 0.6667, 0.2373], ["C", 0.3333, 0.0, 0.2373], ["C", 0.1667, 0.1667, 0.2373], ["C", 0.3333, 0.5, 0.2373], ["C", 0.5, 0.8333, 0.2373], ["C", 0.5, 0.3333, 0.2373], ["C", 0.6667, 0.6667, 0.2373], ["C", 0.8333, 0.0, 0.2373], ["C", 0.6667, 0.1667, 0.2373], ["C", 0.8333, 0.5, 0.2373], ["C", 0.0, 0.8333, 0.2373], ["C", 0.0, 0.3333, 0.2373], ["H", 0.1667, 0.6667, 0.261], ["H", 0.3333, 0.0, 0.261], ["H", 0.1667, 0.1667, 0.261], ["H", 0.3333, 0.5, 0.261], ["H", 0.5, 0.8333, 0.261], ["H", 0.5, 0.3333, 0.261], ["H", 0.6667, 0.6667, 0.261], ["H", 0.8333, 0.0, 0.261], ["H", 0.6667, 0.1667, 0.261], ["H", 0.8333, 0.5, 0.261], ["H", 0.0, 0.8333, 0.261], ["H", 0.0, 0.3333, 0.261], ["Ge", 0.1572, 0.1759, 0.9417], ["Mg", 0.3167, 0.5185, 0.7197], ["O", 0.4972, 0.8324, 0.8185], ["O", 0.2921, 0.6714, 0.7465], ["Ge", 0.4109, 0.2116, 0.8963], ["Mg", 0.8173, 0.5011, 0.6673], ["O", 0.1657, 0.6874, 0.8026], ["O", 0.1438, 0.3688, 0.7454], ["O", 0.5181, 0.0223, 0.9638], ["Ge", 0.4819, 0.3407, 0.6693], ["O", 0.7595, 0.6163, 0.7435], ["Mg", 0.4926, 0.514, 0.7881], ["O", 0.1795, 0.2398, 0.8447], ["O", 0.6833, 0.7001, 0.8041], ["O", 0.5392, 0.8576, 0.884], ["O", 0.324, 0.3245, 0.6885], ["O", 0.797, 0.3497, 0.9144], ["O", 0.3663, 0.6749, 0.9644], ["Mg", 0.9942, 0.3328, 0.6689], ["O", 0.4988, 0.1414, 0.918], ["Ge", 0.6589, 0.841, 0.8195], ["O", 0.352, 0.1617, 0.7401], ["O", 0.5282, 0.9743, 0.7544], ["O", 0.9912, 0.6592, 0.6925], ["O", 0.1666, 0.0287, 0.6908], ["O", 0.9756, 0.5349, 0.7514], ["O", 0.7049, 0.8483, 0.7441], ["O", 0.3346, 0.6899, 0.6453], ["O", 0.5216, 0.3701, 0.8133], ["Ge", 0.8671, 0.5999, 0.7688], ["O", 0.828, 0.1877, 0.6449], ["O", 0.885, 0.9564, 0.9017], ["O", 0.994, 0.5015, 0.6436], ["O", 0.2194, 0.8967, 0.7609], ["O", 0.6393, 0.6649, 0.915], ["Ge", 0.5083, 0.655, 0.9443], ["O", 0.657, 0.318, 0.9639], ["O", 0.9392, 0.6903, 0.9071], ["O", 0.7132, 0.0853, 0.9119], ["O", 0.0354, 0.7962, 0.8421], ["Mg", 0.3343, 0.9845, 0.9405], ["O", 0.4119, 0.1555, 0.8614], ["Mg", 0.6607, 0.1646, 0.671], ["Ge", 0.22, 0.0816, 0.7679], ["O", 0.6604, 0.8148, 0.9623], ["O", 0.4939, 0.1942, 0.6883], ["Mg", 0.1386, 0.5193, 0.7745], ["O", 0.6344, 0.4947, 0.6862], ["O", 0.3075, 0.1637, 0.9638], ["Mg", 0.5111, 0.8409, 0.6692], ["O", 0.7343, 0.5222, 0.8592], ["Mg", 0.3368, 0.1995, 0.8278], ["Ge", 0.6836, 0.4015, 0.8287], ["Ge", 0.1179, 0.8191, 0.8067], ["O", 0.8009, 0.9955, 0.8022], ["O", 0.2653, 0.2537, 0.7875], ["Ge", 0.7362, 0.9599, 0.8859], ["O", 0.8439, 0.1444, 0.7443], ["O", 0.5082, 0.5034, 0.6423], ["O", 0.3326, 0.9009, 0.7067], ["O", 0.8557, 0.6827, 0.9633], ["Mg", 0.0313, 0.6787, 0.943], ["O", 0.4946, 0.5052, 0.9643], ["O", 0.5176, 0.6689, 0.6934], ["Ge", 0.6767, 0.9939, 0.7331], ["O", 0.0142, 0.0163, 0.9617], ["O", 0.2122, 0.0138, 0.8057], ["Mg", 0.994, 0.8367, 0.6736], ["Mg", 0.8363, 0.1798, 0.8196], ["O", 0.8455, 0.3626, 0.695], ["O", 0.5155, 0.0015, 0.6445], ["O", 0.7224, 0.2656, 0.8376], ["O", 0.6516, 0.8063, 0.6437], ["O", 0.2593, 0.8136, 0.9129], ["Mg", 0.0374, 0.1381, 0.8787], ["Ge", 0.669, 0.1872, 0.9387], ["O", 0.3342, 0.1992, 0.643], ["Mg", 0.1013, 0.749, 0.8789], ["Ge", 0.3436, 0.8514, 0.7449], ["Ge", 0.3342, 0.0689, 0.7064], ["O", 0.0215, 0.329, 0.8032], ["O", 0.1604, 0.3209, 0.9658], ["Ge", 0.3602, 0.7475, 0.8947], ["O", 0.083, 0.2477, 0.9155], ["O", 0.0296, 0.1869, 0.695], ["Ge", 0.0239, 0.1942, 0.7345], ["O", 0.1738, 0.8455, 0.9653], ["O", 0.8169, 0.6695, 0.6437], ["Mg", 0.8218, 0.7174, 0.8413], ["O", 0.9624, 0.7796, 0.7837], ["O", 0.8261, 0.1941, 0.9636], ["O", 0.1407, 0.5176, 0.696], ["O", 0.8454, 0.1218, 0.8624], ["Mg", 0.7465, 0.506, 0.9046], ["O", 0.2373, 0.6715, 0.8656], ["O", 0.6417, 0.0013, 0.6964], ["Mg", 0.9934, 0.3385, 0.9389], ["Ge", 0.6437, 0.6758, 0.7252], ["Mg", 0.7498, 0.2259, 0.8788], ["Ge", 0.9888, 0.5163, 0.7123], ["Mg", 0.857, 0.8913, 0.774], ["O", 0.6499, 0.3349, 0.6439], ["Ge", 0.163, 0.1783, 0.6696], ["O", 0.3096, 0.5088, 0.806], ["O", 0.7312, 0.8328, 0.8551], ["O", 0.7847, 0.767, 0.6944], ["Mg", 0.3121, 0.6751, 0.8263], ["Mg", 0.1622, 0.6732, 0.6658], ["O", 0.8177, 0.4987, 0.8009], ["Ge", 0.1773, 0.3238, 0.8114], ["O", 0.2274, 0.113, 0.9107], ["O", 0.1456, 0.3118, 0.6443], ["O", 0.1442, 0.8251, 0.6448], ["O", 0.0198, 0.5081, 0.9629], ["Ge", 0.5079, 0.5582, 0.8832], ["O", 0.3812, 0.604, 0.9124], ["O", 0.5074, 0.3996, 0.9032], ["O", 0.0451, 0.0524, 0.7537], ["Ge", 0.6513, 0.6606, 0.6664], ["O", 0.0233, 0.0173, 0.6457], ["O", 0.4885, 0.5522, 0.7453], ["Mg", 0.8489, 0.8043, 0.9296]]}, "structure_after_r2scan": {"lattice_angstrom": [[9.228, 5.328, 0.0], [-9.228, 5.328, 0.0], [0.0, 0.0, 45.105]], "sites_fractional": [["Si", 0.9984, 0.4991, 0.6075], ["Si", 0.1617, 0.8314, 0.6093], ["Si", 0.0022, 0.0026, 0.609], ["Si", 0.1622, 0.3288, 0.6081], ["Si", 0.3322, 0.6702, 0.6093], ["Si", 0.3325, 0.1689, 0.6068], ["Si", 0.4979, 0.499, 0.6059], ["Si", 0.6632, 0.829, 0.6075], ["Si", 0.5011, 0.9991, 0.6091], ["Si", 0.6619, 0.3311, 0.6073], ["Si", 0.8297, 0.6665, 0.6068], ["Si", 0.83, 0.1687, 0.6093], ["C", 0.1645, 0.6663, 0.5938], ["C", 0.3311, 0.9989, 0.5952], ["C", 0.1649, 0.1655, 0.5931], ["C", 0.3292, 0.4989, 0.5948], ["C", 0.4986, 0.8321, 0.5936], ["C", 0.4977, 0.3326, 0.5926], ["C", 0.6639, 0.6648, 0.5925], ["C", 0.8317, 0.9993, 0.5955], ["C", 0.6638, 0.166, 0.5935], ["C", 0.8302, 0.4988, 0.5938], ["C", 0.9965, 0.8335, 0.594], ["C", 0.998, 0.3317, 0.5936], ["Si", 0.167, 0.6671, 0.5523], ["Si", 0.3333, 0.9998, 0.5527], ["Si", 0.1663, 0.1665, 0.5518], ["Si", 0.3323, 0.5003, 0.5524], ["Si", 0.5, 0.8335, 0.5522], ["Si", 0.5, 0.3332, 0.5514], ["Si", 0.6666, 0.6668, 0.5514], ["Si", 0.8335, 0.0004, 0.5528], ["Si", 0.6666, 0.1667, 0.5521], ["Si", 0.8331, 0.4999, 0.552], ["Si", 0.9999, 0.8339, 0.5522], ["Si", 1.0, 0.3333, 0.5522], ["C", 0.1667, 0.5, 0.5379], ["C", 0.3333, 0.8333, 0.5379], ["C", 0.1667, 1.0, 0.5379], ["C", 0.3333, 0.3333, 0.5379], ["C", 0.5, 0.6667, 0.5379], ["C", 0.5, 0.1667, 0.5379], ["C", 0.6667, 0.5, 0.5379], ["C", 0.8333, 0.8333, 0.5379], ["C", 0.6667, 1.0, 0.5379], ["C", 0.8333, 0.3333, 0.5379], ["C", 0.0, 0.6667, 0.5379], ["C", 0.0, 0.1667, 0.5379], ["Si", 0.1667, 0.5, 0.4959], ["Si", 0.3333, 0.8333, 0.4959], ["Si", 0.1667, 1.0, 0.4959], ["Si", 0.3333, 0.3333, 0.4959], ["Si", 0.5, 0.6667, 0.4959], ["Si", 0.5, 0.1667, 0.4959], ["Si", 0.6667, 0.5, 0.4959], ["Si", 0.8333, 0.8333, 0.4959], ["Si", 0.6667, 1.0, 0.4959], ["Si", 0.8333, 0.3333, 0.4959], ["Si", 0.0, 0.6667, 0.4959], ["Si", 0.0, 0.1667, 0.4959], ["C", 0.1667, 0.6667, 0.4819], ["C", 0.3333, 0.0, 0.4819], ["C", 0.1667, 0.1667, 0.4819], ["C", 0.3333, 0.5, 0.4819], ["C", 0.5, 0.8333, 0.4819], ["C", 0.5, 0.3333, 0.4819], ["C", 0.6667, 0.6667, 0.4819], ["C", 0.8333, 0.0, 0.4819], ["C", 0.6667, 0.1667, 0.4819], ["C", 0.8333, 0.5, 0.4819], ["C", 0.0, 0.8333, 0.4819], ["C", 0.0, 0.3333, 0.4819], ["Si", 0.1667, 0.6667, 0.4401], ["Si", 0.3333, 0.0, 0.4401], ["Si", 0.1667, 0.1667, 0.4401], ["Si", 0.3333, 0.5, 0.4401], ["Si", 0.5, 0.8333, 0.4401], ["Si", 0.5, 0.3333, 0.4401], ["Si", 0.6667, 0.6667, 0.4401], ["Si", 0.8333, 0.0, 0.4401], ["Si", 0.6667, 0.1667, 0.4401], ["Si", 0.8333, 0.5, 0.4401], ["Si", 0.0, 0.8333, 0.4401], ["Si", 0.0, 0.3333, 0.4401], ["C", 1.0, 0.5, 0.4263], ["C", 0.1667, 0.8333, 0.4263], ["C", 0.0, 0.0, 0.4263], ["C", 0.1667, 0.3333, 0.4263], ["C", 0.3333, 0.6667, 0.4263], ["C", 0.3333, 0.1667, 0.4263], ["C", 0.5, 0.5, 0.4263], ["C", 0.6667, 0.8333, 0.4263], ["C", 0.5, 1.0, 0.4263], ["C", 0.6667, 0.3333, 0.4263], ["C", 0.8333, 0.6667, 0.4263], ["C", 0.8333, 0.1667, 0.4263], ["Si", 1.0, 0.5, 0.3843], ["Si", 0.1667, 0.8333, 0.3843], ["Si", 0.0, 0.0, 0.3843], ["Si", 0.1667, 0.3333, 0.3843], ["Si", 0.3333, 0.6667, 0.3843], ["Si", 0.3333, 0.1667, 0.3843], ["Si", 0.5, 0.5, 0.3843], ["Si", 0.6667, 0.8333, 0.3843], ["Si", 0.5, 1.0, 0.3843], ["Si", 0.6667, 0.3333, 0.3843], ["Si", 0.8333, 0.6667, 0.3843], ["Si", 0.8333, 0.1667, 0.3843], ["C", 0.1667, 0.6667, 0.3703], ["C", 0.3333, 0.0, 0.3703], ["C", 0.1667, 0.1667, 0.3703], ["C", 0.3333, 0.5, 0.3703], ["C", 0.5, 0.8333, 0.3703], ["C", 0.5, 0.3333, 0.3703], ["C", 0.6667, 0.6667, 0.3703], ["C", 0.8333, 0.0, 0.3703], ["C", 0.6667, 0.1667, 0.3703], ["C", 0.8333, 0.5, 0.3703], ["C", 0.0, 0.8333, 0.3703], ["C", 0.0, 0.3333, 0.3703], ["H", 0.1667, 0.6667, 0.3466], ["H", 0.3333, 0.0, 0.3466], ["H", 0.1667, 0.1667, 0.3466], ["H", 0.3333, 0.5, 0.3466], ["H", 0.5, 0.8333, 0.3466], ["H", 0.5, 0.3333, 0.3466], ["H", 0.6667, 0.6667, 0.3466], ["H", 0.8333, 0.0, 0.3466], ["H", 0.6667, 0.1667, 0.3466], ["H", 0.8333, 0.5, 0.3466], ["H", 0.0, 0.8333, 0.3466], ["H", 0.0, 0.3333, 0.3466], ["Si", 0.0047, 0.4994, 0.9986], ["Si", 0.1706, 0.8368, 0.0001], ["Si", 0.0051, 0.0028, 0.9984], ["Si", 0.1692, 0.3327, 0.001], ["Si", 0.3395, 0.6695, 0.9998], ["Si", 0.3322, 0.1683, 0.9995], ["Si", 0.5013, 0.5007, 0.9998], ["Si", 0.6674, 0.8319, 0.9991], ["Si", 0.5058, 0.0036, 0.9999], ["Si", 0.6684, 0.331, 0.9983], ["Si", 0.8378, 0.6689, 0.9989], ["Si", 0.8332, 0.1691, 0.9993], ["C", 0.1693, 0.6669, 0.0134], ["C", 0.3368, 0.0026, 0.0137], ["C", 0.1669, 0.1658, 0.0149], ["C", 0.3341, 0.4999, 0.0145], ["C", 0.5033, 0.8355, 0.0142], ["C", 0.5013, 0.3333, 0.0129], ["C", 0.6687, 0.6661, 0.0138], ["C", 0.8347, 0.0001, 0.0121], ["C", 0.6686, 0.1671, 0.0148], ["C", 0.835, 0.499, 0.0127], ["C", 0.0019, 0.8355, 0.0139], ["C", 0.001, 0.3325, 0.0139], ["Si", 0.1675, 0.6669, 0.0553], ["Si", 0.3344, 0.001, 0.0554], ["Si", 0.1668, 0.1664, 0.0559], ["Si", 0.3338, 0.5004, 0.0558], ["Si", 0.5011, 0.8343, 0.0556], ["Si", 0.5007, 0.3337, 0.0551], ["Si", 0.6676, 0.6669, 0.0554], ["Si", 0.8339, 0.0002, 0.0548], ["Si", 0.6674, 0.1673, 0.0558], ["Si", 0.8339, 0.5001, 0.0548], ["Si", 0.0006, 0.8344, 0.0554], ["Si", 0.0002, 0.3337, 0.0555], ["C", 0.1667, 0.5, 0.0697], ["C", 0.3333, 0.8333, 0.0697], ["C", 0.1667, 1.0, 0.0697], ["C", 0.3333, 0.3333, 0.0697], ["C", 0.5, 0.6667, 0.0697], ["C", 0.5, 0.1667, 0.0697], ["C", 0.6667, 0.5, 0.0697], ["C", 0.8333, 0.8333, 0.0697], ["C", 0.6667, 1.0, 0.0697], ["C", 0.8333, 0.3333, 0.0697], ["C", 0.0, 0.6667, 0.0697], ["C", 0.0, 0.1667, 0.0697], ["Si", 0.1667, 0.5, 0.1116], ["Si", 0.3333, 0.8333, 0.1116], ["Si", 0.1667, 1.0, 0.1116], ["Si", 0.3333, 0.3333, 0.1116], ["Si", 0.5, 0.6667, 0.1116], ["Si", 0.5, 0.1667, 0.1116], ["Si", 0.6667, 0.5, 0.1116], ["Si", 0.8333, 0.8333, 0.1116], ["Si", 0.6667, 1.0, 0.1116], ["Si", 0.8333, 0.3333, 0.1116], ["Si", 0.0, 0.6667, 0.1116], ["Si", 0.0, 0.1667, 0.1116], ["C", 0.1667, 0.6667, 0.1256], ["C", 0.3333, 0.0, 0.1256], ["C", 0.1667, 0.1667, 0.1256], ["C", 0.3333, 0.5, 0.1256], ["C", 0.5, 0.8333, 0.1256], ["C", 0.5, 0.3333, 0.1256], ["C", 0.6667, 0.6667, 0.1256], ["C", 0.8333, 0.0, 0.1256], ["C", 0.6667, 0.1667, 0.1256], ["C", 0.8333, 0.5, 0.1256], ["C", 0.0, 0.8333, 0.1256], ["C", 0.0, 0.3333, 0.1256], ["Si", 0.1667, 0.6667, 0.1675], ["Si", 0.3333, 0.0, 0.1675], ["Si", 0.1667, 0.1667, 0.1675], ["Si", 0.3333, 0.5, 0.1675], ["Si", 0.5, 0.8333, 0.1675], ["Si", 0.5, 0.3333, 0.1675], ["Si", 0.6667, 0.6667, 0.1675], ["Si", 0.8333, 0.0, 0.1675], ["Si", 0.6667, 0.1667, 0.1675], ["Si", 0.8333, 0.5, 0.1675], ["Si", 0.0, 0.8333, 0.1675], ["Si", 0.0, 0.3333, 0.1675], ["C", 1.0, 0.5, 0.1813], ["C", 0.1667, 0.8333, 0.1813], ["C", 0.0, 0.0, 0.1813], ["C", 0.1667, 0.3333, 0.1813], ["C", 0.3333, 0.6667, 0.1813], ["C", 0.3333, 0.1667, 0.1813], ["C", 0.5, 0.5, 0.1813], ["C", 0.6667, 0.8333, 0.1813], ["C", 0.5, 1.0, 0.1813], ["C", 0.6667, 0.3333, 0.1813], ["C", 0.8333, 0.6667, 0.1813], ["C", 0.8333, 0.1667, 0.1813], ["Si", 1.0, 0.5, 0.2233], ["Si", 0.1667, 0.8333, 0.2233], ["Si", 0.0, 0.0, 0.2233], ["Si", 0.1667, 0.3333, 0.2233], ["Si", 0.3333, 0.6667, 0.2233], ["Si", 0.3333, 0.1667, 0.2233], ["Si", 0.5, 0.5, 0.2233], ["Si", 0.6667, 0.8333, 0.2233], ["Si", 0.5, 1.0, 0.2233], ["Si", 0.6667, 0.3333, 0.2233], ["Si", 0.8333, 0.6667, 0.2233], ["Si", 0.8333, 0.1667, 0.2233], ["C", 0.1667, 0.6667, 0.2373], ["C", 0.3333, 0.0, 0.2373], ["C", 0.1667, 0.1667, 0.2373], ["C", 0.3333, 0.5, 0.2373], ["C", 0.5, 0.8333, 0.2373], ["C", 0.5, 0.3333, 0.2373], ["C", 0.6667, 0.6667, 0.2373], ["C", 0.8333, 0.0, 0.2373], ["C", 0.6667, 0.1667, 0.2373], ["C", 0.8333, 0.5, 0.2373], ["C", 0.0, 0.8333, 0.2373], ["C", 0.0, 0.3333, 0.2373], ["H", 0.1667, 0.6667, 0.261], ["H", 0.3333, 0.0, 0.261], ["H", 0.1667, 0.1667, 0.261], ["H", 0.3333, 0.5, 0.261], ["H", 0.5, 0.8333, 0.261], ["H", 0.5, 0.3333, 0.261], ["H", 0.6667, 0.6667, 0.261], ["H", 0.8333, 0.0, 0.261], ["H", 0.6667, 0.1667, 0.261], ["H", 0.8333, 0.5, 0.261], ["H", 0.0, 0.8333, 0.261], ["H", 0.0, 0.3333, 0.261], ["Ge", 0.1585, 0.1715, 0.9416], ["Mg", 0.3147, 0.4962, 0.7187], ["O", 0.4919, 0.8023, 0.8168], ["O", 0.2893, 0.6519, 0.7455], ["Ge", 0.4171, 0.2101, 0.8968], ["Mg", 0.817, 0.495, 0.667], ["O", 0.164, 0.6642, 0.8027], ["O", 0.1411, 0.3476, 0.745], ["O", 0.5149, 0.0156, 0.9637], ["Ge", 0.4812, 0.3334, 0.6699], ["O", 0.7852, 0.649, 0.7455], ["Mg", 0.4885, 0.4927, 0.7875], ["O", 0.1686, 0.2119, 0.844], ["O", 0.6767, 0.6722, 0.8036], ["O", 0.5327, 0.8479, 0.8788], ["O", 0.3229, 0.3189, 0.6886], ["O", 0.7968, 0.3166, 0.9125], ["O", 0.3632, 0.6751, 0.9642], ["Mg", 0.9931, 0.3235, 0.6691], ["O", 0.5051, 0.1324, 0.9164], ["Ge", 0.6551, 0.8141, 0.8194], ["O", 0.3502, 0.1375, 0.7402], ["O", 0.5171, 0.9597, 0.7533], ["O", 0.9896, 0.6494, 0.6923], ["O", 0.1694, 0.02, 0.6898], ["O", 0.9748, 0.5226, 0.7507], ["O", 0.6914, 0.8325, 0.7439], ["O", 0.3329, 0.6855, 0.645], ["O", 0.5117, 0.3464, 0.8123], ["Ge", 0.8644, 0.5825, 0.769], ["O", 0.8273, 0.1825, 0.6446], ["O", 0.8871, 0.9406, 0.9009], ["O", 0.9937, 0.4963, 0.6434], ["O", 0.1994, 0.8672, 0.7567], ["O", 0.6347, 0.6748, 0.9147], ["Ge", 0.5056, 0.6572, 0.9449], ["O", 0.6621, 0.3101, 0.9628], ["O", 0.9331, 0.6657, 0.9072], ["O", 0.6898, 0.0425, 0.9136], ["O", 0.0384, 0.7798, 0.8443], ["Mg", 0.3339, 0.9788, 0.9396], ["O", 0.4262, 0.1594, 0.8617], ["Mg", 0.662, 0.1587, 0.6713], ["Ge", 0.2121, 0.0498, 0.7669], ["O", 0.6581, 0.8138, 0.9629], ["O", 0.4923, 0.1849, 0.6881], ["Mg", 0.1352, 0.4966, 0.7739], ["O", 0.6345, 0.488, 0.6865], ["O", 0.3097, 0.1607, 0.9635], ["Mg", 0.5072, 0.8346, 0.6696], ["O", 0.7414, 0.4985, 0.8562], ["Mg", 0.3307, 0.1751, 0.8275], ["Ge", 0.6736, 0.3715, 0.8266], ["Ge", 0.1177, 0.7949, 0.8093], ["O", 0.7991, 0.967, 0.8021], ["O", 0.2505, 0.218, 0.7872], ["Ge", 0.7302, 0.9316, 0.8857], ["O", 0.8403, 0.1284, 0.7443], ["O", 0.5089, 0.4984, 0.6424], ["O", 0.3302, 0.882, 0.7045], ["O", 0.8542, 0.6782, 0.9634], ["Mg", 0.0241, 0.6684, 0.9443], ["O", 0.4948, 0.5059, 0.9638], ["O", 0.5153, 0.6601, 0.693], ["Ge", 0.6703, 0.9813, 0.7333], ["O", 0.0163, 0.0135, 0.9616], ["O", 0.2243, 0.9866, 0.8048], ["Mg", 0.9923, 0.8288, 0.674], ["Mg", 0.8268, 0.1521, 0.819], ["O", 0.8423, 0.3532, 0.6943], ["O", 0.5158, 0.9971, 0.6444], ["O", 0.706, 0.232, 0.836], ["O", 0.6487, 0.8006, 0.6435], ["O", 0.2637, 0.8114, 0.9111], ["Mg", 0.0272, 0.125, 0.878], ["Ge", 0.6687, 0.1683, 0.9392], ["O", 0.3345, 0.1963, 0.6431], ["Mg", 0.0985, 0.7275, 0.88], ["Ge", 0.3345, 0.8301, 0.7435], ["Ge", 0.3342, 0.0523, 0.7058], ["O", 0.0125, 0.3018, 0.8023], ["O", 0.1615, 0.3176, 0.965], ["Ge", 0.3594, 0.7386, 0.8934], ["O", 0.0795, 0.2355, 0.9149], ["O", 0.0266, 0.1725, 0.6949], ["Ge", 0.019, 0.172, 0.7348], ["O", 0.1729, 0.8392, 0.9645], ["O", 0.8157, 0.6643, 0.6435], ["Mg", 0.8231, 0.6954, 0.8394], ["O", 0.9557, 0.7508, 0.789], ["O", 0.8254, 0.1815, 0.9632], ["O", 0.1372, 0.5042, 0.6955], ["O", 0.8267, 0.0931, 0.8624], ["Mg", 0.7568, 0.4759, 0.9007], ["O", 0.2314, 0.6501, 0.8655], ["O", 0.6411, 0.9939, 0.6963], ["Mg", 0.9868, 0.3277, 0.9372], ["Ge", 0.6418, 0.6646, 0.7245], ["Mg", 0.7013, 0.1714, 0.8779], ["Ge", 0.9871, 0.5052, 0.7119], ["Mg", 0.8451, 0.8535, 0.7723], ["O", 0.6488, 0.33, 0.6438], ["Ge", 0.1625, 0.1702, 0.6697], ["O", 0.3007, 0.4798, 0.8049], ["O", 0.7257, 0.8029, 0.8553], ["O", 0.7834, 0.7599, 0.694], ["Mg", 0.3079, 0.6465, 0.8264], ["Mg", 0.1625, 0.668, 0.6664], ["O", 0.7956, 0.4516, 0.7959], ["Ge", 0.1673, 0.2944, 0.8102], ["O", 0.2353, 0.1108, 0.9109], ["O", 0.144, 0.3046, 0.6443], ["O", 0.1411, 0.8171, 0.6446], ["O", 0.0145, 0.498, 0.9625], ["Ge", 0.51, 0.5525, 0.8846], ["O", 0.3775, 0.5982, 0.9127], ["O", 0.5235, 0.3986, 0.9038], ["O", 0.0372, 0.024, 0.7522], ["Ge", 0.6493, 0.6549, 0.6662], ["O", 0.0241, 0.0118, 0.6454], ["O", 0.4916, 0.5296, 0.744], ["Mg", 0.8447, 0.7863, 0.9284]]}, "definitions": "The barrier for holes is the channel's valence edge less the insulator's, and that for electrons is the insulator's conduction edge less the channel's. By our own rule, the glass's valence edge passes over one filled level for every 20 anions, which in oxides usually puts it 0.2 to 0.7 eV under the highest, and with nitrogen can put it further. Its conduction edge passes over up to as many empty levels that are spread over fewer than ten atoms.", "run_times": ["r²SCAN and HSE06 on the channel's crystal (8 atoms): 8 s on 16 vCPUs (Intel Xeon).", "melt, quench and vibrations of the glass with PET-MAD, 6 runs (120 atoms): 2,277 to 2,876 s each on 4 vCPUs (AMD EPYC).", "r²SCAN relaxation of the glass in the DFT code, 6 runs (120 atoms): 166 to 656 s each on 16 vCPUs (AMD EPYC, Intel Xeon).", "levels of the glass in the DFT code, once with HSE06 and twice with dielectric-dependent PBE0, 6 runs (120 atoms): 335 to 704 s each on 16 vCPUs (AMD EPYC).", "melt and quench of the insulator on the channel with PET-MAD, 10 runs (290 atoms): 1,160 to 1,553 s each on 16 vCPUs (AMD EPYC).", "r²SCAN relaxation of the stack in the DFT code, 10 runs (386 atoms): 234 to 552 s each on 16 vCPUs (Intel Xeon)."]}